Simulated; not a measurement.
{"formula": "MgAl2O4", "space_group": "Pnma", "property": "point defect", "of": {"defect": "O vacancy", "site": ["O", "4c", 0.0883, 0.25, 0.5706]}, "method": {"name": "HSE06 supercell at one k-point, with the atoms held where r²SCAN left them after a search in PBEsol, and corrected for its size", "program": "VASP 6.6.1, with our DFT code for the band gap and the permittivities, and pydefect 0.10.1 for the correction", "known_error": "Seven anion vacancies' levels were 0.5 eV from measured ones on average."}, "notes": ["The remaining notes are on the crystal's structure and ground state.", "The measured crystal that matches it was made under high pressure, and may be only metastable at normal pressure.", "A real form can lie above another if it is made at high pressure or temperature. DFT can also misrank two forms, as r²SCAN puts rutile above anatase, and hcp Co above bcc.", "The gap in r²SCAN is typically 20 to 30% too narrow, by our tests."], "caution": "Some of these results are doubtful; see the notes after them.", "values": {"host_band_gap_eV": 7.13, "stable_charges": [2, 1, 0], "further_charges_may_be_stable": true, "transition_levels": [{"charges": "+2/+1", "above_valence_band_eV": 4.22, "below_conduction_band_eV": 2.91}, {"charges": "+1/0", "above_valence_band_eV": 4.3, "below_conduction_band_eV": 2.83}]}, "structure": {"cell": {"a": 8.661, "b": 2.784, "c": 9.932}, "sites": [["Mg", "4c", 0.2451, 0.25, 0.1524], ["Al", "4c", 0.0585, 0.25, 0.3834], ["Al", "4c", 0.0868, 0.25, 0.8967], ["O", "4c", 0.0883, 0.25, 0.5706], ["O", "4c", 0.2992, 0.25, 0.8315], ["O", "4c", 0.3799, 0.25, 0.5292], ["O", "4c", 0.4638, 0.25, 0.2838]], "relaxed_in": "r²SCAN", "starting_structure": "a measured one from the Crystallography Open Database"}, "ground_state": {"method": "r²SCAN", "program": "our DFT code", "energy_above_hull_meV_per_atom": 90, "magnetic_order": "none"}, "notes_on_the_results": {"notes": ["Charges from +2 to 0 were calculated, in a supercell of 112 atoms whose images lie 10.3 Å apart. There, at one mean-value k-point, away from Γ, VASP relaxed eight defect structures with PBEsol, and then, with r²SCAN, the best at each charge that the defect held. A relaxation stops, often at its first step in the second functional, once it is predicted to gain under 4 meV more in the first or 8 meV in the second, and that gain is counted. One that runs out of steps may have up to 50 meV left. The size correction (after Kumagai and Oba) uses a static permittivity of 12 to 20 by axis. Of three sites it is on the one that is lowest at a charge of +2, by 0.82 and 1.71 eV in PBEsol. Its other charges were started only there, and on another site its levels may differ. Of the four sites that O has, only three were calculated.", "VASP then ran HSE06 on three of the defect's structures and on the perfect cell, with the atoms held. Those are the states that were stable in r²SCAN or might become so, and the hybrid hasn't tested any other charge. The valence-band top is the perfect cell's highest level, moved by r²SCAN's step from its k-point to the true top, and the gap of 7.1 eV is HSE06's by our DFT code.", "As the Fermi level rises through the gap, the defect's charge goes from +2 to +1, then 0. (+2/+1) lies 4.22 eV above the valence-band top and 2.91 eV below the conduction-band bottom. (+1/0) lies 4.30 eV above the valence-band top and 2.83 eV below the conduction-band bottom. No negative state was found to be stable in the gap.", "Counting from the valence-band top, the study from r²SCAN's energies, in the same gap, has (+2/+1) at 4.24 eV; (+1/0) at 4.46 eV.", "At a charge of +2, its 3 nearest Al (at first 1.88 to 1.94 Å away) move about 0.2 Å outwards, and its 2 nearest Mg (at first 2.16 Å away) move about 0.25 Å outwards. At a charge of +1, with one unpaired electron, its 3 nearest Al (at first 1.88 to 1.94 Å away) move about 0.1 Å outwards, and its 2 nearest Mg (at first 2.16 Å away) move about 0.15 Å outwards. At a charge of 0, its 3 nearest Al (at first 1.88 to 1.94 Å away) move about 0.05 Å inwards, and its 2 nearest Mg (at first 2.16 Å away) move about 0.05 Å outwards.", "No run was made at a negative charge, since the search stops where PBEsol shows no level of the defect's own for more electrons, so such a state isn't ruled out.", "The charge +1 is stable by only 0.04 eV, which is within this method's error, so it may not be stable at all. HSE06 often makes so wide a gap too narrow, by a few tenths of an eV or, in the widest, by over 2 eV, so levels may lie further from one edge or both than is given, and one just inside the true gap may be missed.", "The remaining notes are on the crystal's structure and ground state.", "The crystal lies 90 meV per atom above another structure of this formula, a measured one (COD 9005807) in space group Fd-3m."]}, "run_times": {"this_property": ["Our DFT code, r²SCAN single point (28 atoms, 40 k-points): 9 s on 4 vCPUs (AMD EPYC).", "Our DFT code, HSE06 single point (28 atoms, 24 k-points): 32 s on 16 vCPUs (AMD EPYC).", "Our DFT code, r²SCAN single point with band energies (28 atoms, 108 k-points, bands at 4 k-points): 39 s on 4 vCPUs (Intel Xeon).", "Our DFT code, r²SCAN DFPT Γ-point phonons, permittivity and Born charges with their ground state (28 atoms, 40 k-points, further k-points of its own for the field's response): 45 s on 16 vCPUs (AMD EPYC).", "pydefect, finite-size charge corrections, 10 runs: 2 to 3 s each on 4 vCPUs, summing to 27 s.", "Its runs, timed or not, include those on the perfect crystal, and the semilocal search for the defect's structures."]}}